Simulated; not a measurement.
{"formula": "K", "space_group": "Cmcm", "property": "electric field gradients and quadrupole couplings", "method": {"name": "r²SCAN", "program": "dft", "known_error": "In our tests on 74 crystals, 83 quadrupole couplings of various elements lay typically 10% from the measured ones, and within 25% four times in five, though small ones can be far off."}, "notes": ["The gradients are for atoms at rest. Vzz is the tensor's principal value of largest size. A coupling is the size of eQVzz/h, for the isotope's tabulated quadrupole moment Q (Stone, IAEA, INDC(NDS)-0833, 2021). A site's number counts its element's sites in the structure's order.", "The remaining notes are on the crystal's structure and ground state.", "The crystal's structure is within 0.1 Å of space group P6_3/mmc."], "caution": "Some of these results are doubtful; see the notes after them.", "values": {"sites": {"K1": {"Vzz_1e21_V_per_m2": 0.02}, "K2": {"Vzz_1e21_V_per_m2": 0.01}}}, "structure": {"cell": {"a": 4.791, "b": 8.218, "c": 15.599}, "sites": [["K", "4a", 0, 0, 0], ["K", "4c", 0, 0.3381, 0.25]], "relaxed_in": "r²SCAN", "starting_structure": "a calculated one from the Materials Project"}, "ground_state": {"method": "r²SCAN", "program": "dft", "energy_above_hull_meV_per_atom": 0, "magnetic_order": "none"}, "notes_on_the_results": {"notes": ["At K1, a coarser mesh of k-points changes the gradient by 66%.", "At K2, a coarser mesh of k-points changes the gradient by 99%.", "At K1 the asymmetry comes out as 0.90, and 39K's coupling and highest NQR line as 0.022 and 0.013 MHz. Only Vzz is given as a value, and it shows only that the gradient is near zero, since in a metal so small a one may be mostly the k-mesh's noise.", "At K2 the asymmetry comes out as 0.09, with Vzz along b, and 39K's coupling and highest NQR line as 0.015 and 0.008 MHz. Only Vzz is given as a value, and it shows only that the gradient is near zero, since in a metal so small a one may be mostly the k-mesh's noise.", "Where the asymmetry is near 1, Vzz's sign and axis say little.", "The remaining notes are on the crystal's structure and ground state.", "The crystal's relaxation began in space group Pnma with 8 atoms in the primitive cell, and ended within 0.03 Å of the higher symmetry of space group Cmcm."]}, "run_times": {"this_property": ["r²SCAN single point with electric field gradients, 2 runs (4 atoms): 9 s (1,296 k-points) and 17 s (3,456 k-points) on 16 vCPUs (AMD EPYC)."]}}